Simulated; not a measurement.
{"formula": "RbBaCrS4", "space_group": "P2_1/m", "property": "relaxed structure and formation energy", "method": {"name": "r²SCAN+rVV10", "program": "dft"}, "notes": ["A learned potential took the relaxation's first steps, and DFT finished it. No distortion of lower symmetry was looked for, except any that an order of spins or orbitals brings, so the crystal may be unstable against one.", "The hull is built from a list of measured and predicted phases of these elements, in the same method. Most of those were relaxed by a learned potential and then loosely by DFT, which in a few left the potential's cell as it was.", "In our tests the cohesive energies of 22 transition metals missed by 0.4 eV per atom on average, and a compound carries its elements' errors in proportion.", "The states at the Fermi level are averaged over about 0.1 eV.", "A label such as S1 counts that element's sites, in the structure's order.", "Our list of phases has no other structure of this formula, so none was compared.", "Without a U, r²SCAN+rVV10 can turn an insulating sulfide or selenide with moments into a metal, as r²SCAN did GaV₄S₈ in our tests, though most such metals had no gap in HSE06 either.", "r²SCAN+rVV10 can give a metal moments that are too large, or that the real one lacks, and can choose the wrong order."], "structure": {"cell": {"a": 6.495, "b": 6.656, "c": 9.414, "beta": 110.13}, "sites": [["Rb", "2e", 0.1532, 0.25, 0.4036], ["Ba", "2e", 0.28, 0.25, 0.9731], ["Cr", "2e", 0.6623, 0.25, 0.7786], ["S", "2e", 0.8238, 0.25, 0.0217], ["S", "2e", 0.8892, 0.25, 0.6649], ["S", "4f", 0.4564, 0.5031, 0.7255]], "relaxed_in": "r²SCAN+rVV10", "before_relaxation": {"source": "a calculated one from the Alexandria database", "space_group": "P2_1/m", "cell": {"a": 6.91, "b": 6.714, "c": 9.51, "beta": 106.56}, "sites": [["Rb", "2e", 0.2105, 0.25, 0.4327], ["Ba", "2e", 0.2666, 0.25, 0.961], ["Cr", "2e", 0.6888, 0.25, 0.7969], ["S", "2e", 0.8376, 0.25, 0.0287], ["S", "2e", 0.8971, 0.25, 0.6702], ["S", "4f", 0.4958, 0.5017, 0.7506]]}}, "values": {"formation_energy_eV_per_atom": -1.379, "energy_above_hull_meV_per_atom": 75, "cohesive_energy_eV_per_atom": 4.11, "band_gap_eV": 0.0, "states_at_fermi_level_per_eV_per_atom": 0.35, "unenhanced_sommerfeld_coefficient_mJ_per_K2_per_mol_of_atoms": 0.83, "density_g_per_cm3": 3.5, "volume_Å3_per_atom": 27.3, "magnetic_order": "ferromagnetic", "kind_of_order_is_decided_in_this_method": true, "net_moment_μB_per_formula_unit": 1.0, "dimensions_of_bonding": 3, "is_polar": false, "nearest_neighbours_Å": {"Cr–S": 2.1, "Ba–S": 3.13, "Rb–S": 3.38}, "neighbours": {"Rb": "10 S (8 at 3.38 to 3.57 and 2 at 4.07 Å) and 1 Cr at 3.92 Å [1 more S at 4.56 Å]", "Ba": "9 S at 3.13 to 3.40 Å", "Cr": "4 S (3 at 2.10 and 1 at 2.16 Å) [CrS₄ tetrahedron]", "S1": "1 Cr at 2.16 Å, 4 Ba (1 at 3.15 and 3 at 3.40 Å) and 1 Rb at 3.49 Å", "S2": "1 Cr at 2.10 Å, 1 Ba at 3.13 Å and 3 Rb (2 at 3.38 and 1 at 3.45 Å)", "S3": "1 Cr at 2.10 Å, 2 Ba at 3.22 and 3.38 Å and 3 Rb (1 at 3.43, 1 at 3.57 and 1 at 4.07 Å)"}, "shortest_distances_of_other_pairs_Å": {"Ba–Cr": 3.56}, "lowest_mixture_of_other_formulas": [{"formula": "RbCr3S5", "space_group": "C2/m", "share_of_atoms": 0.429, "formation_energy_eV_per_atom": -1.196, "structure_is_from": "the Materials Project"}, {"formula": "BaS", "space_group": "Fm-3m", "share_of_atoms": 0.238, "formation_energy_eV_per_atom": -2.448, "structure_is_from": "the Materials Project"}, {"formula": "Rb2S3", "space_group": "Cmc2_1", "share_of_atoms": 0.238, "formation_energy_eV_per_atom": -0.976, "structure_is_from": "the Materials Project"}, {"formula": "BaS3", "space_group": "P-42_1m", "share_of_atoms": 0.095, "formation_energy_eV_per_atom": -1.321, "structure_is_from": "the Materials Project"}], "energy_above_that_mixture_meV_per_atom": 75}, "notes_on_the_results": {"notes": ["Through its 9 S, Ba shares faces with 2 Ba and 1 Cr, edges with 2 Ba and 3 Cr, and corners with 4 Ba. Through its 4 S, Cr shares a face with 1 Ba, and edges with 3 Ba. That count leaves out Rb.", "The formation energy is relative to bcc Rb, bcc Ba, antiferromagnetic bcc Cr and orthorhombic S₈."], "on_the_method": {"known_error": "On compounds with a large volume per atom in our tests, it missed measured formation enthalpies by 0.06 eV per atom and volumes by 1.7% on average. Its competing phases and elements may have used any of our builds. Put on one zero, their energies agreed within 0.13 meV per atom in nine of ten, but about one magnetic run in fifty ended in another state."}}, "run_times": {"relaxation_and_ground_state": ["The learned potential PET-OMat, first guess at the structure, which DFT may not use (14 atoms): 10 s on 4 vCPUs (AMD EPYC).", "r²SCAN+rVV10 single point (14 atoms, 24 k-points, spin-polarised): 25 s on 4 vCPUs (Intel Xeon).", "r²SCAN+rVV10 single point, 34 runs: from 6 s (14 atoms, 90 k-points, light settings) to 1.9 min (56 atoms, 80 k-points, spin-polarised) on 16 vCPUs, summing to 14 min.", "r²SCAN+rVV10 relaxation, 3 runs (spin-polarised): from 20 s (14 atoms, 96 k-points, 2 steps) to 61 s (56 atoms, 20 k-points, 6 steps) on 16 vCPUs, summing to 2.0 min.", "r²SCAN+rVV10 single point with band energies, 2 runs (14 atoms, 320 k-points, spin-polarised): 33 s (bands at 201 k-points) and 53 s (bands at 38 k-points) on 16 vCPUs.", "Together these used 4.8 vCPU-hours."]}}